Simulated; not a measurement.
{"formula": "CsRb3I4", "space_group": "Cmmm", "property": "orbital make-up of the electronic states", "method": {"name": "r²SCAN+rVV10, with Löwdin's projections of the states", "program": "our DFT code", "known_error": "In our tests on 61 crystals, our DFT code and VASP agreed within 0.05 eV on a centre and 1 point on a share nine times in ten, but another choice of orbitals often changes a share by 10 to 60% of itself, and typically moves a centre by 0.1 eV, or by 0.3 for an early metal's d and 0.7 for a metal's p."}, "notes": ["Our DFT code projects the states on free atoms' orbitals, made orthogonal by Löwdin's method, and our own script averages over energy, so counts and shares are approximate.", "A shell's centre is the mean energy of the middle 80% of its filled states, over all its element's atoms, and its marks are the means around their 10% and 90% points. Its count includes its share of the bonds, so a formally empty shell has one too.", "Energies are from the valence-band top, and states are counted down to −17 eV. A shell may have gaps between its marks, so its centre is a mean and needn't be a level. Weight in a distant band can pull a mark far out, and the centre too.", "The shares of the highest filled and the lowest empty state are means over any states that are degenerate with them. Those within 0.3 eV can differ, since a flatter band nearby can outweigh that state.", "The empty d shell of Cs isn't projected on, so the other atoms' shares take in part of that weight.", "These states are calculated without spin–orbit coupling, which would split Cs 5p, I 5p and Rb 4p.", "The remaining notes are on the crystal's structure and ground state.", "The gap of a halide in r²SCAN+rVV10 is typically 25 to 35% too narrow, by our tests.", "With spin–orbit coupling a gap in r²SCAN+rVV10 is usually too narrow, so it needn't be nearer the real one than the gap without."], "caution": "Some of these results are doubtful; see the notes after them.", "structure": {"cell": {"a": 10.48, "b": 14.8, "c": 5.225}, "sites": [["Cs", "2a", 0, 0, 0], ["Rb", "2b", 0.5, 0, 0], ["Rb", "4f", 0.25, 0.25, 0.5], ["I", "4h", 0.2601, 0, 0.5], ["I", "4i", 0, 0.2549, 0]], "relaxed_in": "r²SCAN+rVV10", "starting_structure": "a calculated one from the Alexandria database"}, "values": {"filled_shells": {"Cs 5p": {"electrons_per_atom": 6.0, "centre_eV": -6.79, "lower_mark_eV": -6.8, "upper_mark_eV": -6.7}, "Rb 4p": {"electrons_per_atom": 6.0, "centre_eV": -9.41, "lower_mark_eV": -9.6, "upper_mark_eV": -9.2}, "I 5p": {"electrons_per_atom": 5.8, "centre_eV": -0.42, "lower_mark_eV": -0.8, "upper_mark_eV": -0.2}}, "shares_within_0.3_eV_of_the_valence_band_top_percent": {"I 5p": 98, "the rest": 2}, "shares_within_0.3_eV_of_the_conduction_band_bottom_percent": {"I 5p": 2, "the rest": 98}, "shares_of_the_highest_filled_state_percent": {"I 5p": 99, "the rest": 1}, "shares_of_the_lowest_empty_state_percent": {"the rest": 100}}, "ground_state": {"method": "r²SCAN+rVV10", "program": "our DFT code", "energy_above_hull_meV_per_atom": 13, "magnetic_order": "none"}, "notes_on_the_results": {"notes": ["The highest energy at which Cs 5p holds most of the states is −6.72 eV, and the next band begins 5.60 eV above that. The highest energy at which Rb 4p holds most of the states is −9.17 eV, and the next band begins 2.35 eV above that.", "The rest of the states lies in shells that aren't named, such as most elements' outer s, or in no orbital, as between the atoms. At the conduction-band bottom it is so large that the named shells are a poor description. Most metals' empty p shells aren't projected on, so their neighbours' counts and shares take in part of that weight."]}, "run_times": {"this_property": ["Our DFT code, r²SCAN+rVV10 single point with density of states (8 atoms, 45 k-points, 539-point k-mesh for the density of states): 15 s on 16 vCPUs (AMD EPYC)."]}}